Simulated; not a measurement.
{"formula": "La2HfN2S2", "space_group": "I4/mmm", "property": "Seebeck coefficient against doping and temperature", "of": {"carriers": "electrons"}, "method": {"name": "Boltzmann equation at a constant relaxation time, on r²SCAN's bands with spin–orbit coupling", "program": "The DFT code and BoltzTraP2 26.3.1", "known_error": "In our only tests with gaps over 1 eV in r²SCAN, on three oxides and TiCoSb, whose gaps reach 2.2 eV, it fell short of all 14 measured coefficients, typically by a third."}, "notes": ["BoltzTraP2 interpolated the bands from 109 k-points that symmetry leaves distinct, and misses further points near the edges by about 2 meV.", "Each mass is that of one parabolic band with as many electrons and the same conductivity or Seebeck coefficient. Those are of the electrons alone, and count the undoped crystal's own among them.", "The values without an axis are for grains of all orientations side by side.", "While one sign of carrier conducts, the coefficient depends on how the relaxation time changes with energy, and not on its length. The second set of values has scattering in proportion to the density of states, which in doped crystals missed measurements by more, nearly always falling short, and sometimes had the wrong sign.", "Doping only moves the Fermi level in the static crystal's bands, which is crude at 10²¹ per cm³. Phonon drag and polarons are left out, and whether the crystal can be so doped or so heated isn't calculated.", "The remaining notes are on the crystal's structure and ground state.", "The gap in r²SCAN is typically 20 to 30% too narrow, by our tests.", "With spin–orbit coupling a gap in r²SCAN is usually too narrow, so it needn't be nearer the real one than the gap without."], "caution": "Some of these results are doubtful; see the notes after them.", "structure": {"cell": {"a": 4.246, "c": 14.727}, "sites": [["La", "4e", 0, 0, 0.381], ["Hf", "2a", 0, 0, 0], ["N", "4c", 0, 0.5, 0], ["S", "4e", 0, 0, 0.1766]], "relaxed_in": "r²SCAN", "starting_structure": "a calculated one from the Alexandria database"}, "values": {"net_doping_per_cm3": [1e+18, 1e+19, 1e+20, 1e+21], "seebeck_coefficient_microvolt_per_K": {"300 K": [-448, -262, -115, -45], "600 K": [-566, -370, -188, -80], "900 K": [-607, -438, -250, -115]}, "seebeck_coefficient_with_scattering_by_density_of_states_microvolt_per_K": {"300 K": [-355, -172, -69, 17], "600 K": [-474, -281, -117, 3], "900 K": [-507, -345, -161, -23]}, "seebeck_coefficient_by_axis_microvolt_per_K": {"a": {"300 K": [-457, -270, -118, -35], "600 K": [-568, -371, -185, -71], "900 K": [-599, -433, -243, -106]}, "c": {"300 K": [-399, -209, -83, -91], "600 K": [-549, -357, -212, -127], "900 K": [-672, -482, -307, -157]}}, "conductivity_over_relaxation_time_1e18_per_ohm_m_s": {"300 K": [0.059, 0.59, 6.0, 37], "600 K": [0.057, 0.57, 5.5, 37], "900 K": [0.052, 0.5, 4.8, 35]}, "conductivity_over_relaxation_time_by_axis_1e18_per_ohm_m_s": {"a": {"300 K": [0.076, 0.77, 8.4, 46], "600 K": [0.077, 0.77, 7.5, 45], "900 K": [0.069, 0.66, 6.4, 43]}, "c": {"300 K": [0.026, 0.24, 1.4, 20], "600 K": [0.018, 0.17, 1.5, 19], "900 K": [0.017, 0.16, 1.6, 19]}}, "undoped_seebeck_coefficient_microvolt_per_K": {"600 K": 38, "900 K": 21}, "undoped_seebeck_coefficient_with_scattering_by_density_of_states_microvolt_per_K": {"600 K": 121, "900 K": 139}, "undoped_seebeck_coefficient_by_axis_microvolt_per_K": {"a": {"600 K": 84, "900 K": 64}, "c": {"600 K": -697, "900 K": -637}}, "undoped_conductivity_over_relaxation_time_1e18_per_ohm_m_s": {"600 K": 0.00027, "900 K": 0.014}, "undoped_conductivity_over_relaxation_time_by_axis_1e18_per_ohm_m_s": {"a": {"600 K": 0.00038, "900 K": 0.019}, "c": {"600 K": 4.8e-05, "900 K": 0.0025}}, "undoped_carriers_of_each_sign_per_cm3": {"600 K": 2200000000000000.0, "900 K": 1.3e+17}, "fermi_level_above_the_conduction_band_bottom_eV": {"300 K": [-0.06, 0.01, 0.11, 0.33], "600 K": [-0.19, -0.07, 0.08, 0.31], "900 K": [-0.35, -0.17, 0.02, 0.29]}, "conductivity_mass_in_electron_masses": {"300 K": [0.48, 0.47, 0.47, 0.75], "600 K": [0.49, 0.5, 0.51, 0.77], "900 K": [0.56, 0.57, 0.59, 0.8]}, "seebeck_mass_in_electron_masses": {"300 K": [0.7, 0.75, 0.92, 1.5], "600 K": [0.88, 0.88, 0.93, 1.4], "900 K": [1.0, 1.0, 1.1, 1.4]}, "highest_power_factor_over_relaxation_time_1e10_W_per_m_K2_s": {"300 K": 8.0, "600 K": 24, "900 K": 46}, "doping_at_that_power_factor_per_cm3": {"300 K": 9e+19, "600 K": 1e+21, "900 K": 1e+21}, "seebeck_coefficient_at_that_power_factor_microvolt_per_K": {"300 K": -119, "600 K": -80, "900 K": -115}, "with_a_coefficient_of_at_least_100_microvolt_per_K": {"highest_power_factor_over_relaxation_time_1e10_W_per_m_K2_s": {"600 K": 21}, "doping_at_that_power_factor_per_cm3": {"600 K": 2e+20}, "seebeck_coefficient_at_that_power_factor_microvolt_per_K": {"600 K": -134}}, "gap_of_these_bands_eV": 1.01}, "ground_state": {"method": "r²SCAN", "program": "dft", "energy_above_hull_meV_per_atom": 12, "magnetic_order": "none"}, "notes_on_the_results": {"notes": ["The undoped crystal's own electrons and holes change the coefficient by 10 μV/K or more up to 10¹⁸ per cm³ at 900 K, and the second set's often at heavier doping and lower temperature too. Those values hang on the gap, and on giving electrons and holes the same relaxation time. r²SCAN usually makes a gap too narrow. HSE06 gives these bands a gap of 1.62 eV.", "The bands have a gap of 1.01 eV, against a gap of 1.16 eV without spin–orbit coupling. r²SCAN puts empty f bands too low and filled ones too high, so these results would be unreliable if the narrow f bands of La lay near a band edge, which this calculation doesn't tell.", "Within 0.3 eV of their bottom, the conduction bands have minima at the zone-boundary point k = (0, 0, 1) (one valley) and at the zone-boundary point k = (0, 0, 1) (one valley, 0.12 eV higher). Here k is in the reciprocal axes of the conventional cell. Valleys with a barrier of under 15 meV between them count as one.", "The undoped values hang on the gap, and the coefficient above all on the assumption that electrons and holes have the same relaxation time. At 600 K they hold only for a perfect crystal, since a real one's defects can outnumber so few carriers. At 300 K the gap is too wide for the sums to give them.", "The highest power factor is sought among the dopings of 10¹⁷ to 10²¹ per cm³ that give the coefficient the carriers' own sign, and leave the Fermi level within 0.5 eV of the gap. At 600 and 900 K it is still rising at one of those limits. At 600 K its coefficient is under 100 μV/K in size, so the carriers' own conduction of heat would leave a poor thermoelectric."]}, "run_times": {"this_property": ["r²SCAN+SOC single point with band energies, 3 runs (7 atoms, 64 k-points): from 7 s (bands at 44 k-points) to 19 s (bands at 51 k-points) on 16 vCPUs, summing to 38 s.", "BoltzTraP2, band interpolation and Boltzmann transport (7 atoms, 8 bands, 109 irreducible k-points): 5 s on 4 vCPUs (AMD EPYC).", "BoltzTraP2, band interpolation and search for valleys (7 atoms, 8 bands, 109 irreducible k-points): 3 s on 4 vCPUs (AMD EPYC).", "Together these used 11 vCPU-minutes."]}}